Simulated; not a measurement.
{"formula": "Pd3RhSe8", "space_group": "R-3m", "property": "plasma frequency and Fermi velocity", "method": {"name": "r²SCAN+rVV10", "program": "The DFT code and BoltzTraP2 26.3.1", "known_error": "In our tests on 28 metals, its plasma frequencies missed the measured ones by 13% in the median and were mostly too high, most of all in the magnets Fe and FeSn, at 1.7 and 2.6 times the measured."}, "notes": ["BoltzTraP2 interpolated the bands from 231 irreducible k-points. The sums over the Fermi surface are at 300 K, without spin–orbit coupling. The plasma frequency is Drude's, unscreened. All electrons are taken to have one mean free path λ, which isn't calculated. Correlations that make electrons heavier are left out."], "values": {"plasma_frequency_eV": 2.25, "rms_fermi_velocity_1e5_m_per_s": 3.65, "resistivity_times_mean_free_path_1e-16_ohm_m2": 40.4, "lowest_plasma_frequency_eV": 1.71, "highest_plasma_frequency_eV": 2.47, "resistivity_times_mean_free_path_along_best_axis_1e-16_ohm_m2": 36.1, "resistivity_times_mean_free_path_along_worst_axis_1e-16_ohm_m2": 53.3}, "structure": {"cell": {"a": 7.362, "c": 16.472}, "sites": [["Pd", "9d", 0.5, 0, 0.5], ["Rh", "3b", 0, 0, 0.5], ["Se", "6c", 0, 0, 0.2464], ["Se", "18h", 0.1647, 0.8353, 0.5797]], "relaxed_in": "r²SCAN+rVV10", "starting_structure": "a calculated one from the Alexandria database"}, "ground_state": {"method": "r²SCAN+rVV10", "program": "dft", "energy_above_hull_meV_per_atom": 53, "magnetic_order": "none"}, "notes_on_the_results": {"notes": ["The plasma frequency is 2.47 eV in the ab plane and 1.71 along c, with a root mean square of 2.25. On their own k-mesh, these sums have 0.31 states per eV and atom at the Fermi level.", "The resistivity times λ is 36.1 × 10⁻¹⁶ Ω m² in the ab plane and 53.3 along c, with a harmonic mean of 40.4."]}, "run_times": {"this_property": ["r²SCAN+rVV10 single point with band energies, 5 runs (12 atoms, 243 k-points): from 8 s (bands at 111 k-points) to 46 s (bands at 320 k-points) on 16 vCPUs, summing to 2.2 min.", "BoltzTraP2, band interpolation and Boltzmann transport, 3 runs (12 atoms, 6 bands): from 3 s (44 irreducible k-points) to 6 s (231 irreducible k-points) on 4 vCPUs (Intel Xeon), summing to 12 s.", "Together these used 36 vCPU-minutes."]}}